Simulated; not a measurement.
{"formula": "YPSe2S2", "space_group": "P-1", "property": "orbital make-up of the electronic states", "method": {"name": "r²SCAN+rVV10, with Löwdin's projections of the states", "program": "our DFT code", "known_error": "In our tests on 61 crystals, our DFT code and VASP agreed within 0.05 eV on a centre and 1 point on a share nine times in ten, but another choice of orbitals often changes a share by 10 to 60% of itself, and typically moves a centre by 0.1 eV, or by 0.3 for an early metal's d and 0.7 for a metal's p."}, "notes": ["Our DFT code projects the states on free atoms' orbitals, made orthogonal by Löwdin's method, and our own script averages over energy, so counts and shares are approximate.", "A shell's centre is the mean energy of the middle 80% of its filled states, over all its element's atoms, and its marks are the means around their 10% and 90% points. Its count includes its share of the bonds, so a formally empty shell has one too.", "Energies are from the valence-band top, and states are counted down to −17 eV. A shell may have gaps between its marks, so its centre is a mean and needn't be a level. Weight in a distant band can pull a mark far out, and the centre too.", "The shares of the highest filled and the lowest empty state are means over any states that are degenerate with them. Those within 0.3 eV can differ, since a flatter band nearby can outweigh that state.", "The rest of the states lies in shells that aren't named, such as most elements' outer s, or in no orbital, as between the atoms. Most metals' empty p shells aren't projected on, so their neighbours' counts and shares take in part of that weight.", "The d shell of Y is wide enough to take in part of the neighbours' states, so its weight in the filled states can be too high.", "These states are calculated without spin–orbit coupling, which would split Se 4p.", "The remaining notes are on the crystal's structure and ground state.", "The gap in r²SCAN+rVV10 is typically 20 to 30% too narrow, by our tests."], "caution": "The crystal's structure or ground state is in some doubt; see the notes after the results.", "structure": {"cell": {"a": 6.529, "b": 6.708, "c": 7.061, "alpha": 87.33, "beta": 88.65, "gamma": 82.36}, "sites": [["Y", "2i", 0.2104, 0.2001, 0.0619], ["P", "2i", 0.3, 0.7634, 0.7973], ["Se", "2i", 0.1113, 0.5172, 0.7576], ["Se", "2i", 0.4324, 0.26, 0.3892], ["S", "2i", 0.0848, 0.0139, 0.7453], ["S", "2i", 0.3862, 0.7753, 0.0767]], "relaxed_in": "r²SCAN+rVV10", "starting_structure": "a calculated one from the Open Quantum Materials Database"}, "values": {"filled_shells": {"Y 4d": {"electrons_per_atom": 1.7, "centre_eV": null, "lower_mark_eV": null, "upper_mark_eV": -0.9}, "P 3p": {"electrons_per_atom": 2.9, "centre_eV": null, "lower_mark_eV": null, "upper_mark_eV": -4.1}, "Se 4p": {"electrons_per_atom": 4.4, "centre_eV": -2.01, "lower_mark_eV": -5.5, "upper_mark_eV": -0.5}, "S 3p": {"electrons_per_atom": 4.6, "centre_eV": -2.84, "lower_mark_eV": -5.9, "upper_mark_eV": -1.0}}, "shares_within_0.3_eV_of_the_valence_band_top_percent": {"Se 4p": 78, "S 3p": 13, "Y 4d": 5, "P 3p": 1, "the rest": 3}, "shares_within_0.3_eV_of_the_conduction_band_bottom_percent": {"Y 4d": 38, "Se 4p": 22, "S 3p": 10, "P 3p": 2, "the rest": 28}, "shares_of_the_highest_filled_state_percent": {"Se 4p": 80, "S 3p": 12, "Y 4d": 5, "the rest": 3}, "shares_of_the_lowest_empty_state_percent": {"Y 4d": 38, "Se 4p": 22, "S 3p": 10, "P 3p": 1, "the rest": 30}}, "ground_state": {"method": "r²SCAN+rVV10", "program": "our DFT code", "energy_above_hull_meV_per_atom": 12, "magnetic_order": "none"}, "notes_on_the_results": {"notes": ["Part of Y 4d lies far down, among the s bands, which pull its lower mark down to −11.9 eV, and can pull its centre too, which comes out at −3.38 eV, so neither is given as a value.", "Part of P 3p lies far down, among the s bands, which pull its lower mark down to −13.0 eV, and can pull its centre too, which comes out at −7.26 eV, so neither is given as a value.", "The remaining notes are on the crystal's structure and ground state.", "Another structure of this formula, one from OQMD in space group P-1 too but with its atoms arranged differently, lies 8 meV per atom below the crystal."]}, "run_times": {"this_property": ["Our DFT code, r²SCAN+rVV10 single point with density of states (12 atoms, 4×4×4 k-mesh, 648-point k-mesh for the density of states): 50 s on 16 vCPUs (AMD EPYC)."]}}